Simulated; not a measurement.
{"formula": "CuScSb2S5", "space_group": "Cmc2_1", "property": "point defect", "of": {"defect": "Mg on Cu's site"}, "method": {"name": "r²SCAN+rVV10 supercell at one k-point, searched from several starting structures in PBEsol, corrected for its size, and set against HSE06's band edges", "program": "VASP 6.6.1, with our DFT code for the band edges and the permittivity, and pydefect 0.10.1 for the correction"}, "notes": ["Charges from +1 to −1 were calculated, in a supercell of 54 atoms whose images lie 10.6 Å apart. There, at one mean-value k-point, away from Γ, VASP relaxed eleven defect structures with PBEsol, and then, with r²SCAN+rVV10, the best at each charge that the defect held. A relaxation stops, often at its first step in the second functional, once it is predicted to gain under 4 meV more in the first or 8 meV in the second, and that gain is counted. One that runs out of steps may have up to 50 meV left. The size correction (after Kumagai and Oba) uses a static permittivity of 13 to 40 by axis.", "This Mg has its usual valence at a charge of +1, so at −1 the last electrons may be trapped on the host's atoms beside it, or lie in its own 3s shell. Only the nearest neighbours are listed, so longer bonds may be left out.", "The remaining notes are on the crystal's structure and ground state.", "r²SCAN+rVV10 puts Cu's and Ag's filled d levels too high, so such a compound's gap is typically 0.6 to 1.1 eV too narrow, and can close."], "values": {"host_band_gap_eV": 1.58, "stable_charges": [1, -1], "transition_levels": [{"charges": "+1/-1", "above_valence_band_eV": 1.44, "below_conduction_band_eV": 0.14}], "formation_energy_with_fermi_level_at_valence_band_top_eV": {"+1": 0.04, "-1": 2.91}, "formation_energy_with_fermi_level_in_mid_gap_eV": 0.83, "growth_for_these_energies": {"favours_the_defect": "most", "chemical_potentials_from_elements_at_0_K_eV": {"Mg": -2.9, "Cu": -0.25}, "in_equilibrium_with": ["the phases into which the crystal would decompose, in its place", "elemental Sb", "solid Sb₂S₃ from the Materials Project", "solid Sc₂S₃ from the Materials Project", "solid Cu₉Sb₄S₁₂ (structure by analogy)", "solid MgSc₂S₄ from the Materials Project"]}}, "structure": {"cell": {"a": 3.777, "b": 17.925, "c": 11.718}, "sites": [["Cu", "4a", 0, 0.0737, 0], ["Sc", "4a", 0, 0.2997, 0.4495], ["Sb", "4a", 0, 0.3491, 0.7845], ["Sb", "4a", 0, 0.4123, 0.1866], ["S", "4a", 0, 0.0058, 0.163], ["S", "4a", 0, 0.1524, 0.4346], ["S", "4a", 0, 0.189, 0.0922], ["S", "4a", 0, 0.2115, 0.795], ["S", "4a", 0, 0.4412, 0.395]], "relaxed_in": "r²SCAN+rVV10", "starting_structure": "a calculated one from the Alexandria database"}, "ground_state": {"method": "r²SCAN+rVV10", "program": "our DFT code", "energy_above_hull_meV_per_atom": 16, "magnetic_order": "none"}, "notes_on_the_results": {"notes": ["Aligned by the mean electrostatic potential, HSE06's valence-band top lies 0.50 eV below r²SCAN+rVV10's, and its conduction-band bottom 0.12 eV above r²SCAN+rVV10's, whose gap is 0.97 eV with the supercell's settings. These values leave out spin–orbit coupling, which narrows the ground state's gap by 0.02 eV. Unless it is said below, a deep level stays put while those edges move, so its depth changes by that edge's shift.", "The level (+1/−1) takes more than one electron at once (negative U), and there the charge 0 lies 0.13 eV higher by a hydrogen-like estimate.", "At a charge of +1, it has 4 S at 2.37 to 2.53 Å, where Cu had 4 S at 2.27 to 2.33 Å, and lies 0.4 Å off the site. At a charge of −1, it has 4 S at 2.35 to 2.51 Å, where Cu had 4 S at 2.27 to 2.33 Å, and lies 0.3 Å off the site.", "These energies put the crystal 16 meV per atom above its competing phases of other formulas, which is within the functional's error, so it is taken as level with them, which narrows the chemical potentials' range or fixes them."], "on_the_method": {"known_error": "Twenty donors' levels were 0.15 eV from measured ones on average, but the seven deeper than 0.1 eV were 0.4 off and the worst 1.4; formation energies were 0.5 eV off for Schottky and Frenkel pairs, nearly all in halides, and a like calculation of neutral oxygen vacancies was 0.8 eV off."}}, "run_times": {"this_property": ["Our DFT code, r²SCAN single point, 2 runs (18 atoms): 16 s (24 k-points) and 47 s (120 k-points) on 4 vCPUs (AMD EPYC).", "Our DFT code, r²SCAN single point with band energies, 2 runs (18 atoms, 81 k-points): 16 s (bands at 16 k-points) and 26 s (bands at 86 k-points) on 16 vCPUs (AMD EPYC).", "Our DFT code, HSE06 single point with band energies (18 atoms, 60 k-points, bands at 2 k-points): 2.4 min on 32 vCPUs (Intel Xeon).", "Our DFT code, r²SCAN single point with band energies (18 atoms, 81 k-points, bands at 4 k-points): 25 s on 4 vCPUs (Intel Xeon).", "Our DFT code, r²SCAN DFPT Γ-point phonons, permittivity and Born charges with their ground state (18 atoms, 81 k-points, further k-points of its own for the field's response): 2.3 min on 16 vCPUs (Intel Xeon).", "pydefect, finite-size charge corrections, 10 runs: 2 to 3 s each on 4 vCPUs (AMD EPYC), summing to 27 s.", "Its runs, timed or not, include those on the perfect crystal, and any on an element, but not those behind its hull of competing phases."]}}